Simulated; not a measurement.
{"formula": "Cs2Cu3HfF12", "space_group": "R-3m", "property": "band gap and magnetic moments under pressure", "method": {"name": "r²SCAN, from cells of slightly less and more volume with the shape and atoms relaxed, at 0 K", "program": "dft", "known_error": "In our tests of r²SCAN on nine mostly stiff crystals without moments, the gap's dE/d ln V was on average 1.0 eV from the measured one and its dE/dP 7 meV per GPa, though a soft crystal's error per GPa can be many times that, and those tests say nothing of a magnet's slopes."}, "notes": ["The slopes leave out spin–orbit coupling, which can change them.", "The remaining notes are on the crystal's structure and ground state.", "r²SCAN can choose the wrong magnetic order, or give one to a crystal that really has none."], "caution": "Some of these results are doubtful; see the notes after them.", "structure": {"cell": {"a": 7.13, "c": 20.55}, "sites": [["Cs", "6c", 0, 0, 0.3955], ["Cu", "9d", 0.5, 0, 0.5], ["Hf", "3a", 0, 0, 0], ["F", "18h", 0.1299, 0.8701, 0.1806], ["F", "18h", 0.1348, 0.8652, 0.9458]], "relaxed_in": "r²SCAN", "starting_structure": "a calculated one from the Materials Cloud three-dimensional crystals database, as copied in the data set Massive Atomic Diversity"}, "values": {"gap_slope_with_pressure_meV_per_GPa": -6.7, "gap_slope_with_log_volume_eV": 0.26, "least_direct_gap_slope_with_log_volume_eV": 0.26, "log_moment_slope_with_log_volume": -0.03, "hydrostatic_bulk_modulus_GPa": 38.7}, "ground_state": {"method": "r²SCAN", "program": "dft", "energy_above_hull_meV_per_atom": 1, "band_gap_eV": 1.29, "band_gap_with_spin_orbit_eV": 1.28, "magnetic_order": "ferrimagnetic", "kind_of_order_is_decided_in_this_method": false}, "notes_on_the_results": {"notes": ["With 2% less and more volume (steps of 0.02 in ln V), and the shape and atoms relaxed, in the same magnetic order, the pressure changes by +0.81 and −0.74 GPa, which is a bulk modulus of 38.7 GPa. Each 1% of volume changes a by 0.25% and c by 0.50%.", "The r²SCAN gap changes by −5 meV when squeezed and by +5 meV when stretched, so dE/d ln V is 0.26 eV and dE/dP is −6.7 meV per GPa.", "The gap stays direct, so the least direct gap has nearly the same slope.", "The integral of the spin density's size, which is 0.16 μB per atom, changes by +0.06% when squeezed and by −0.05% when stretched, so d ln m/d ln V is −0.03. The net moment doesn't change.", "A slope of under 1 eV in the volume is within the method's error, so even its sign is unsure.", "The remaining notes are on the crystal's structure and ground state.", "The magnetic order is undecided, since the lowest states are too close to rank with confidence.", "The gap depends on the order: in r²SCAN and on the same k-points, another state, with opposed spins and no net moment, has a gap that is 0.17 eV wider.", "A non-collinear magnetic order, of which none was calculated, is likely to be lower.", "In its magnetic order, a distortion shifts atoms by up to 0.02 Å, which is averaged out in the structure that is given.", "Without a U, the gap in r²SCAN of a compound with moments on an open d shell can be several times too narrow."]}, "run_times": {"this_property": ["r²SCAN relaxation in a fixed cell, 9 runs (18 atoms, 135 k-points, spin-polarised): from 24 s (1 step) to 62 s (4 steps) on 16 vCPUs (AMD EPYC), summing to 6.4 min.", "r²SCAN single point with band energies, 3 runs (18 atoms, 135 k-points, spin-polarised): from 29 s (bands at 54 k-points) to 30 s (bands at 50 k-points) on 16 vCPUs (AMD EPYC), summing to 88 s.", "Together these used 2.1 vCPU-hours."]}}